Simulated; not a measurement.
{"formula": "K2Hg2Br5", "space_group": "C2/m", "property": "electric field gradients and quadrupole couplings", "method": {"name": "r²SCAN+rVV10", "program": "dft", "known_error": "These runs use's own PAW data, which differ from the ground state's."}, "notes": ["The gradients are for atoms at rest. Vzz is the tensor's principal value of largest size. A coupling is the size of eQVzz/h, for the isotope's tabulated quadrupole moment Q (Stone, IAEA, INDC(NDS)-0833, 2021). A site's number counts its element's sites in the structure's order.", "Spin–orbit coupling is left out, which can move the gradients at and beside Hg. In our tests it moved some heavy elements' by next to nothing, and Bi's in Bi₂Se₃ by over half.", "We haven't compared a gradient at Hg with measurement, so the known error doesn't cover it."], "caution": "Some of these results are doubtful; see the notes after them.", "structure": {"cell": {"a": 14.918, "b": 5.623, "c": 8.201, "beta": 118.86}, "sites": [["K", "4i", 0.3877, 0, 0.7175], ["Hg", "4i", 0.1221, 0, 0.8305], ["Br", "2a", 0, 0, 0], ["Br", "4i", 0.142, 0, 0.5184], ["Br", "4i", 0.3617, 0, 0.1194]], "relaxed_in": "r²SCAN+rVV10", "starting_structure": "a calculated one from the Alexandria database"}, "values": {"sites": {"K": {"Vzz_1e21_V_per_m2": 0.82, "asymmetry": 0.77, "isotope": "39K", "quadrupole_coupling_size_MHz": 1.2, "highest_NQR_line_MHz": 0.656}, "Hg": {"Vzz_1e21_V_per_m2": 23.2, "asymmetry": 0.54, "Vzz_axis": "at 80° to its shortest bond (to Br)", "isotope": "201Hg", "quadrupole_coupling_size_MHz": 217, "highest_NQR_line_MHz": 114}, "Br1": {"Vzz_1e21_V_per_m2": 42.5, "asymmetry": 0.07, "isotope": "79Br", "quadrupole_coupling_size_MHz": 317, "highest_NQR_line_MHz": 159}, "Br2": {"Vzz_1e21_V_per_m2": 22.1, "asymmetry": 0.05, "isotope": "79Br", "quadrupole_coupling_size_MHz": 165, "highest_NQR_line_MHz": 82.6}, "Br3": {"Vzz_1e21_V_per_m2": 29.5, "asymmetry": 0.34, "isotope": "79Br", "quadrupole_coupling_size_MHz": 220, "highest_NQR_line_MHz": 112}}}, "ground_state": {"method": "r²SCAN+rVV10", "program": "dft", "energy_above_hull_meV_per_atom": 103, "magnetic_order": "none"}, "notes_on_the_results": {"notes": ["At K, Br1, Br2 and Br3, a coarser mesh of k-points may change the gradient by up to a quarter, or by 0.04 × 10²¹ V/m² where it is small."]}, "run_times": {"this_property": ["r²SCAN+rVV10 single point with electric field gradients (9 atoms, 1,350 k-points): 32 s on 16 vCPUs (Intel Xeon).", "r²SCAN+rVV10 single point with electric field gradients on a coarser k-mesh as a check (9 atoms, 672 k-points): 97 s on 4 vCPUs (Intel Xeon).", "Together these used 15 vCPU-minutes."]}}